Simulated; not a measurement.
{"formula": "Se", "space_group": "P3_221", "property": "the electronic and static permittivities, Born charges and optical vibrations at Γ", "method": {"name": "the dielectric response, starting from the crystal as relaxed in r²SCANh", "program": "our DFT code", "run_in": "r²SCANh", "by_quantity": ["birefringence: r²SCANh, of the electrons alone, at long wavelengths; in size", "refractive index: r²SCANh, of the electrons alone, at long wavelengths"], "in_general": "Perturbation theory gives the electronic permittivity and, except in most magnets, the Born charges. Where it can't take the ground state's functional, another stands in. Harmonic vibrations give the ions' part. Against measurements, r²SCAN's electronic permittivity was typically 5% off (HSE06's 2%), at worst 31% high or 66% low, and the top frequency 3%. Across 120 crystals, r²SCAN's static permittivity was typically 4% off below 20, and 21% above. Our DFT code gives the electrons' response and force constants. A repeat uses VASP. Our own scripts take slopes where runs give only forces or Berry phases, impose symmetry and sum rules, find the modes, and apply Gonze and Lee's formulas.", "caveats": ["Our DFT code calculated the response to a field and the vibrations at Γ by perturbation theory in r²SCANh, for the relaxed crystal. The field's k-mesh was a little too coarse. So the response is corrected by two thirds of the change that r²SCAN shows from that mesh to a converged one, since HSE06's electronic permittivity changed by about that share in our tests."]}, "structure": {"cell": {"a": 4.587, "c": 4.938}, "sites": [["Se", "3a", 0.2125, 0, "2/3"]], "relaxed_in": "r²SCANh", "starting_structure": "a measured one from the Crystallography Open Database"}, "values": {"electronic_permittivity": 6.8, "static_permittivity": 7.1, "refractive_index": 2.608, "birefringence": 0.751, "lowest_optical_vibration_at_Γ_in_cm⁻¹": 87, "highest_vibration_at_Γ_without_the_longitudinal_shift_in_cm⁻¹": 260, "highest_vibration_at_Γ_with_the_longitudinal_shift_in_cm⁻¹": 260}, "notes_on_the_results": {"notes": ["Our DFT code calculated the response to a field and the vibrations at Γ by perturbation theory in r²SCANh, for the relaxed crystal. The field's k-mesh was a little too coarse. So the response is corrected by two thirds of the change that r²SCAN shows from that mesh to a converged one, since HSE06's electronic permittivity changed by about that share in our tests. Uncorrected, its mean is 6.75.", "Electronic permittivity ε∞, with the ions held: 5.45 in the plane of a and b and 9.52 along c, with a mean of 6.80. Well below the gap and above the vibrations, the mean gives a refractive index of 2.608, and the birefringence is 0.751, with the higher index for a field along c.", "Born charges in e, as means over directions: Se 0.00 (principal values −0.64, +0.24 and +0.41).", "Static permittivity, with the ions free and the cell held: 5.69 in the plane of a and b and 10.1 along c, with a mean of 7.14. Of the 0.34 that the ions add to the mean, 0.18 comes from the vibration at 87 cm⁻¹ (kinetic energy 100% Se) and 0.16 from that at 139 cm⁻¹ (100% Se). The polar vibrations' mean frequency, weighted by what each adds and taken over inverse squares, is 103 cm⁻¹.", "Optical vibrations at Γ, without the longitudinal shift, in cm⁻¹: 87*, 139* (×2), 242* (×2), 260. Those marked * are infrared-active. With the field that a long polar wave brings, the polar vibrations reach 242 cm⁻¹ at most, so the highest frequency is still the 260 of one that isn't polar."]}, "run_times": {"this_calculation": ["Our DFT code, r²SCANh DFPT Γ-point phonons with their ground state (3 atoms, 180 k-points): 3.0 min on 16 vCPUs (AMD EPYC).", "Our DFT code, r²SCANh single point (3 atoms, 4×4×4 k-mesh): 5 s on 16 vCPUs (AMD EPYC).", "Our DFT code, r²SCANh DFPT permittivity and Born charges with their ground state, 2 runs (3 atoms): 52 s (4×4×4 k-mesh) and 2.6 min (180 k-points) on 16 vCPUs (AMD EPYC).", "Our DFT code, r²SCAN DFPT permittivity and Born charges with their ground state, 2 runs (3 atoms, 180 k-points): 76 s and 3.5 min (480-point k-mesh for the field's response in a reduced basis) on 4 vCPUs (Intel Xeon).", "Together these used 2.1 vCPU-hours."]}}